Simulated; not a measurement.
{"formula": "CaMg3Si4O12", "space_group": "C2", "property": "relaxed structure and formation energy", "method": {"name": "r²SCAN", "program": "dft", "known_error": "On oxides and halides in our tests, it missed measured formation enthalpies by 0.07 eV per atom and volumes by 1% on average. Its competing phases and elements may have used one too. Put on one zero, their energies agreed within 0.13 meV per atom in nine of ten, but about one magnetic run in fifty ended in another state."}, "notes": ["A learned potential took the relaxation's first steps, and DFT finished it. No distortion of lower symmetry was looked for, except any that an order of spins or orbitals brings, so the crystal may be unstable against one.", "The hull is built from a list of measured and predicted phases of these elements, in the same method. Most of those were relaxed by a learned potential and then loosely by DFT, which in a few left the potential's cell as it was.", "A label such as Mg1 counts that element's sites, in the structure's order.", "The formation energy is relative to fcc Ca, hcp Mg, diamond Si and O₂ molecules.", "Our list of phases has no other structure of this formula, so none was compared.", "The relaxed crystal is itself among the listed phases, one from the Materials Project.", "The gap in r²SCAN is typically 20 to 30% too narrow, by our tests."], "values": {"formation_energy_eV_per_atom": -3.116, "energy_above_hull_meV_per_atom": 16, "cohesive_energy_eV_per_atom": 6.11, "band_gap_eV": 5.67, "gap_is_direct": true, "least_direct_gap_eV": 5.67, "density_g_per_cm3": 3.2, "volume_Å3_per_atom": 10.83, "magnetic_order": "none", "dimensions_of_bonding": 3, "is_polar": true, "nearest_neighbours_Å": {"Si–O": 1.59, "Mg–O": 2.01, "Ca–O": 2.28}, "neighbours": {"Ca": "8 O at 2.28 to 2.68 Å", "Mg1 and Mg3": "6 O at 2.02 to 2.16 Å [MgO₆ octahedron, angles 80 to 97°]", "Mg2": "4 O (2 at 2.01 and 2 at 2.04 Å) [MgO₄, with angles of 87, 88, 94 and 178°]", "Si1 and Si2": "4 O at 1.59 to 1.68 Å [SiO₄ tetrahedron, angles 104 to 120°]", "O1": "1 Si at 1.62 Å and 3 Mg (1 at 2.01, 1 at 2.04 and 1 at 2.16 Å)", "O2": "1 Si at 1.61 Å, 2 Mg at 2.07 and 2.15 Å and 1 Ca at 2.35 Å", "O3": "1 Si at 1.60 Å and 2 Mg at 2.04 and 2.09 Å", "O4": "1 Si at 1.59 Å, 1 Mg at 2.02 Å and 1 Ca at 2.28 Å", "O5 and O6": "2 Si at 1.65 to 1.68 Å (136 to 138° apart) and 1 Ca at 2.52 to 2.68 Å"}, "shortest_distances_of_other_pairs_Å": {"Mg–Mg": 2.99, "Ca–Si": 3.0, "Si–Si": 3.07, "Mg–Si": 3.13, "Ca–Mg": 3.19}, "lowest_mixture_of_other_formulas": [{"formula": "MgSiO3", "space_group": "P2_1/c", "share_of_atoms": 0.5, "formation_energy_eV_per_atom": -3.069, "structure_is_from": "the Materials Project"}, {"formula": "CaMgSi2O6", "space_group": "C2/c", "share_of_atoms": 0.5, "formation_energy_eV_per_atom": -3.194, "structure_is_from": "the Materials Project"}], "energy_above_that_mixture_meV_per_atom": 16}, "structure": {"cell": {"a": 9.721, "b": 8.889, "c": 5.247, "beta": 107.2}, "sites": [["Ca", "2a", 0, 0.0005, 0], ["Mg", "2a", 0, 0.6086, 0], ["Mg", "2b", 0, 0.447, 0.5], ["Mg", "2b", 0, 0.7966, 0.5], ["Si", "4c", 0.2068, 0.2908, 1.0033], ["Si", "4c", 0.2103, 0.1064, 0.5109], ["O", "4c", 0.1157, 0.6105, 0.3944], ["O", "4c", 0.1199, 0.7896, 0.8969], ["O", "4c", 0.1231, 0.4432, 0.8887], ["O", "4c", 0.1388, 0.9467, 0.4226], ["O", "4c", 0.1476, 0.2179, 0.2443], ["O", "4c", 0.1495, 0.1699, 0.7521]], "relaxed_in": "r²SCAN", "before_relaxation": {"source": "a calculated one from the Materials Project", "space_group": "C2", "cell": {"a": 9.879, "b": 8.995, "c": 5.317, "beta": 107.73}, "sites": [["Ca", "2a", 0, 0, 0], ["Mg", "2a", 0, 0.6069, 0], ["Mg", "2b", 0, 0.4459, 0.5], ["Mg", "2b", 0, 0.7956, 0.5], ["Si", "4c", 0.2082, 0.2917, 0.9997], ["Si", "4c", 0.2106, 0.1064, 0.5073], ["O", "4c", 0.116, 0.6082, 0.3946], ["O", "4c", 0.119, 0.7907, 0.8981], ["O", "4c", 0.1239, 0.444, 0.8897], ["O", "4c", 0.1367, 0.9477, 0.4233], ["O", "4c", 0.1494, 0.2146, 0.2358], ["O", "4c", 0.1498, 0.1755, 0.7422]]}}, "notes_on_the_results": {"notes": ["Through its 8 O, Ca shares edges with 3 Mg and 4 Si, and corners with 4 Si. Through its 6 O, Mg1 shares edges with 1 Ca and 4 Mg, and corners with 6 Si. Through its 4 O, Mg2 shares edges with 3 Mg, and corners with 4 Si. Through its 6 O, Mg3 shares edges with 2 Ca and 3 Mg, and corners with 6 Si. Through its 4 O, each Si shares an edge with 1 Ca, and corners with 1 Ca, 4 Mg and 2 Si (Si–O–Si 136 to 138°).", "No moments survive from a start with parallel spins.", "The band gap is direct, at Γ. The valence bands are as high at a point near k = (0, 0.4, 0), to within 0.01 eV. Here k is in the reciprocal axes of the conventional cell."]}, "run_times": {"relaxation_and_ground_state": ["The learned potential PET-MAD, first guess at the structure, which DFT may not use (20 atoms): 13 s on 4 vCPUs (Intel Xeon).", "r²SCAN single point, 2 runs (20 atoms): 24 s (45 k-points, spin-polarised) and 60 s (175 k-points) on 4 vCPUs (Intel Xeon).", "r²SCAN relaxation (20 atoms, 45 k-points, 5 steps): 22 s on 4 vCPUs (Intel Xeon 6975P-C).", "r²SCAN single point with band energies, 2 runs (20 atoms, 45 k-points): 18 s (bands at 15 k-points) and 68 s (bands at 106 k-points) on 4 vCPUs.", "Together these used 14 vCPU-minutes."]}}